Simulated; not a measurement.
{"material": "amorphous Ga₂Zr₂O₇ on Si", "family": "amorphous insulators on silicon, germanium and other cubic channels", "design": {"channel": "Si", "host": "Ga", "guest": "Zr", "share": 0.5, "nitrogen": 0}, "what": "one periodic stack of amorphous Ga₂Zr₂O₇ and Si(001), with two interfaces", "formula": "Ga22Zr22O93Si88", "method": "A stack is periodic, with two abrupt interfaces on Si(001), and has no native oxide, interlayer, hydrogen or fixed charge. The insulator has just enough extra anions to take the electrons of the faces' cut bonds. The insulator was melted and quenched between the faces by the learned potential PET-MAD, with every mass set to 25 u, under restraints that keep the channel whole, its back bonds free of anions, the anions apart and the film unpolarised. Then r²SCAN relaxed it for up to about eight steps at one k-point, with the channel's inner planes held, and lined up the two sides by the potentials at their atoms. The insulator's edges are medians over 6 cells of the glass alone, which PET-MAD quenched and r²SCAN relaxed. They are from PBE0 with 1/ε∞ of exact exchange, in one snapshot of PET-MAD's zero-point and 300 K vibrations. The channel's edges are HSE06's at r²SCAN's lattice, with the valence edge raised as spin–orbit coupling raises r²SCAN's. The code is our DFT code, but for the channel's lattice and spin–orbit shift and the glass's ε∞, which are VASP's.", "check_against_measurements": {"summary": "This method failed its check, against internal photoemission from one group on 12 channels and photoemission from seven groups on silicon. Between channels, a change in the insulator's conduction edge over the channel's valence edge was 0.68 eV off (root mean square), where 0.5 was allowed and predicting no change gives 0.70. A change of insulator was 0.69 eV off for electrons, against 0.64, and 0.87 for holes, against 0.92. Without silica, both were about twice as far off as predicting no change. Against internal photoemission, the conduction edges of insulators other than silica lay 0.5 eV too low on silicon, on average, and 0.5 eV too high on germanium. Barriers for holes were 0.7 eV too high on average, and Al₂O₃'s and HfO₂'s on silicon 0.9 to 2.3 eV too high. Nine of the alloy channels weren't compared, SiGe among them. The channel's gap, which the barrier for electrons subtracts, is unchecked, as are the density, the permittivity and the bonds.", "properties": {}}, "caveats": ["The potential feels no long-range field, and it sets where the ions near the interface end up, and so the interface's dipole. Melting eight pairs again in r²SCAN moved their mean barriers by up to 0.7 eV, and the standard errors leave that out.", "A stack has a gap if r²SCAN gives it over 0.3 eV at its one k-point. The others are averaged in, and the mean is unsound if they are the majority.", "By our own rule, a cell is partly crystallised if its cations' strongest Bragg peak is over half a perfect crystal's. Glassy ones have 0.15 to 0.4 of it, and some lie between.", "The hybrid's gaps of these glasses can miss those of real films by about 2 eV either way. Silica's is 9.9 eV against a measured 8.9 (Afanas'ev and Stesmans, 2000)."], "against_photoemission": "This very pair wasn't compared. In the check's ZrO₂ on Si, the insulator's conduction edge over the channel's valence edge is 0.57 eV below the median of 3 series of measurements (whose values span 1.0 eV), and the barrier for holes is 0.30 eV above the median of 3 series of measurements (whose values span 0.6 eV). This design may miss by another amount.", "this_stack": {"electron_barrier_ev": 0.861, "hole_barrier_ev": 3.672, "r2scan_gap_at_one_k_point_ev": 1.224}, "mean_of_all_stacks": {"electron_barrier_ev": 0.515, "hole_barrier_ev": 4.017, "percent_with_a_gap": 90.0}, "partly_crystallised": false, "strongest_bragg_peak_of_the_cations": 0.29, "mean_atom_of_the_channel_faces": {"bonds_to_insulator_anions": 2.0, "bonds_to_insulator_cations": 0.0, "bonds_along_the_face": 0.0, "share_with_under_four_bonds": 0.0}, "largest_force_left_ev_angstrom": 0.098, "quench_ps": 14.1, "structure_from_learned_potential": {"lattice_angstrom": [[10.88, 0.0, 0.0], [0.0, 10.88, 0.0], [0.0, 0.0, 30.442]], "sites_fractional": [["Si", 0.9882, 0.974, 0.4406], ["Si", 0.2761, 0.2701, 0.448], ["Si", 0.0197, 0.5157, 0.4493], ["Si", 0.2278, 0.7218, 0.4444], ["Si", 0.5352, 0.0169, 0.4519], ["Si", 0.7545, 0.2187, 0.4491], ["Si", 0.4805, 0.4769, 0.444], ["Si", 0.7845, 0.768, 0.4525], ["Si", 0.1251, 0.3706, 0.4046], ["Si", 0.3827, 0.1196, 0.4066], ["Si", 0.1271, 0.864, 0.3985], ["Si", 0.3732, 0.618, 0.4003], ["Si", 0.6344, 0.367, 0.4059], ["Si", 0.8756, 0.1143, 0.3983], ["Si", 0.6327, 0.8692, 0.4065], ["Si", 0.8777, 0.6226, 0.4043], ["Si", 0.0004, 0.2488, 0.3581], ["Si", 0.2532, 0.0003, 0.359], ["Si", 0.9966, 0.7446, 0.3561], ["Si", 0.2457, 0.4958, 0.3569], ["Si", 0.5028, 0.2485, 0.3594], ["Si", 0.7451, 0.9938, 0.3565], ["Si", 0.5014, 0.7504, 0.3595], ["Si", 0.7498, 0.4987, 0.3597], ["Si", 0.125, 0.125, 0.3127], ["Si", 0.375, 0.375, 0.3127], ["Si", 0.125, 0.625, 0.3127], ["Si", 0.375, 0.875, 0.3127], ["Si", 0.625, 0.125, 0.3127], ["Si", 0.875, 0.375, 0.3127], ["Si", 0.625, 0.625, 0.3127], ["Si", 0.875, 0.875, 0.3127], ["Si", 0.0, 0.0, 0.268], ["Si", 0.25, 0.25, 0.268], ["Si", 0.0, 0.5, 0.268], ["Si", 0.25, 0.75, 0.268], ["Si", 0.5, 0.0, 0.268], ["Si", 0.75, 0.25, 0.268], ["Si", 0.5, 0.5, 0.268], ["Si", 0.75, 0.75, 0.268], ["Si", 0.125, 0.375, 0.2234], ["Si", 0.375, 0.125, 0.2234], ["Si", 0.125, 0.875, 0.2234], ["Si", 0.375, 0.625, 0.2234], ["Si", 0.625, 0.375, 0.2234], ["Si", 0.875, 0.125, 0.2234], ["Si", 0.625, 0.875, 0.2234], ["Si", 0.875, 0.625, 0.2234], ["Si", 0.0, 0.25, 0.1787], ["Si", 0.25, 0.0, 0.1787], ["Si", 0.0, 0.75, 0.1787], ["Si", 0.25, 0.5, 0.1787], ["Si", 0.5, 0.25, 0.1787], ["Si", 0.75, 0.0, 0.1787], ["Si", 0.5, 0.75, 0.1787], ["Si", 0.75, 0.5, 0.1787], ["Si", 0.125, 0.125, 0.134], ["Si", 0.375, 0.375, 0.134], ["Si", 0.125, 0.625, 0.134], ["Si", 0.375, 0.875, 0.134], ["Si", 0.625, 0.125, 0.134], ["Si", 0.875, 0.375, 0.134], ["Si", 0.625, 0.625, 0.134], ["Si", 0.875, 0.875, 0.134], ["Si", 0.0016, 0.0031, 0.0865], ["Si", 0.2453, 0.2515, 0.0877], ["Si", 0.9996, 0.5025, 0.0887], ["Si", 0.2464, 0.7509, 0.0891], ["Si", 0.5005, 0.0036, 0.0892], ["Si", 0.7502, 0.2484, 0.087], ["Si", 0.5076, 0.4976, 0.0897], ["Si", 0.7449, 0.7517, 0.0898], ["Si", 0.1248, 0.3838, 0.0417], ["Si", 0.3738, 0.1252, 0.0441], ["Si", 0.1237, 0.8727, 0.041], ["Si", 0.3842, 0.6291, 0.049], ["Si", 0.6256, 0.3728, 0.0409], ["Si", 0.8773, 0.1299, 0.0394], ["Si", 0.6274, 0.8814, 0.0443], ["Si", 0.8694, 0.6278, 0.0458], ["Si", 0.9822, 0.2818, 0.9948], ["Si", 0.275, 0.9777, 0.9989], ["Si", 0.9705, 0.7657, 0.9992], ["Si", 0.2844, 0.4904, 0.0035], ["Si", 0.4746, 0.2682, 0.9977], ["Si", 0.7699, 0.9794, 0.9966], ["Si", 0.4821, 0.7736, 0.0023], ["Si", 0.769, 0.4878, 0.9983], ["O", 0.3816, 0.9255, 0.7137], ["O", 0.0693, 0.0415, 0.4767], ["O", 0.8791, 0.3901, 0.9764], ["O", 0.5261, 0.0037, 0.8648], ["Zr", 0.349, 0.0675, 0.607], ["Ga", 0.3194, 0.5768, 0.9072], ["Ga", 0.4102, 0.109, 0.8374], ["Ga", 0.1366, 0.1052, 0.5244], ["O", 0.6555, 0.3298, 0.7356], ["O", 0.126, 0.4246, 0.5785], ["O", 0.8906, 0.3562, 0.5866], ["Zr", 0.2886, 0.8401, 0.8518], ["Zr", 0.6027, 0.0977, 0.5448], ["O", 0.282, 0.5735, 0.6538], ["O", 0.8453, 0.9365, 0.6686], ["O", 0.1276, 0.617, 0.4595], ["Zr", 0.139, 0.09, 0.8002], ["Ga", 0.8713, 0.5346, 0.6859], ["O", 0.4256, 0.1605, 0.6562], ["O", 0.207, 0.2652, 0.86], ["O", 0.0078, 0.6784, 0.9589], ["O", 0.1101, 0.4234, 0.7668], ["O", 0.008, 0.6161, 0.6668], ["O", 0.7715, 0.6169, 0.7265], ["O", 0.1618, 0.9092, 0.7996], ["Zr", 0.2177, 0.456, 0.7063], ["O", 0.671, 0.7591, 0.8636], ["O", 0.6899, 0.2747, 0.6491], ["O", 0.5036, 0.1546, 0.7338], ["O", 0.6249, 0.986, 0.7794], ["Ga", 0.512, 0.873, 0.7486], ["O", 0.3816, 0.3719, 0.4635], ["O", 0.8418, 0.4652, 0.7926], ["O", 0.3712, 0.3747, 0.9871], ["O", 0.5438, 0.4967, 0.8005], ["O", 0.8946, 0.3693, 0.7059], ["O", 0.5098, 0.7292, 0.6455], ["O", 0.2331, 0.237, 0.5], ["O", 0.9192, 0.6173, 0.8752], ["Zr", 0.2858, 0.8141, 0.554], ["O", 0.1726, 0.685, 0.5817], ["O", 0.719, 0.2453, 0.8096], ["Ga", 0.8517, 0.2081, 0.5502], ["O", 0.2462, 0.6351, 0.7348], ["O", 0.9692, 0.3596, 0.8654], ["O", 0.3344, 0.32, 0.7133], ["O", 0.4649, 0.6845, 0.727], ["Zr", 0.334, 0.7561, 0.6775], ["O", 0.6396, 0.1272, 0.4683], ["O", 0.9556, 0.1488, 0.6554], ["O", 0.3786, 0.8737, 0.9854], ["O", 0.761, 0.2698, 0.8983], ["O", 0.8435, 0.2369, 0.4904], ["Zr", 0.0842, 0.248, 0.6198], ["O", 0.7238, 0.7995, 0.5918], ["O", 0.7441, 0.7147, 0.4993], ["O", 0.406, 0.7052, 0.8805], ["Ga", 0.3323, 0.3073, 0.5457], ["O", 0.965, 0.4686, 0.4953], ["O", 0.9765, 0.8959, 0.7374], ["O", 0.3717, 0.4693, 0.5615], ["O", 0.4637, 0.4841, 0.8984], ["O", 0.783, 0.1105, 0.7275], ["Zr", 0.6184, 0.6291, 0.6876], ["O", 0.0184, 0.1676, 0.5602], ["O", 0.6597, 0.5343, 0.5661], ["O", 0.544, 0.7113, 0.9596], ["Zr", 0.1123, 0.7665, 0.7594], ["Ga", 0.6839, 0.4072, 0.7878], ["Ga", 0.5064, 0.5672, 0.5429], ["O", 0.1598, 0.8256, 0.6903], ["Ga", 0.2428, 0.5322, 0.5977], ["O", 0.1929, 0.0807, 0.6508], ["O", 0.8873, 0.8769, 0.4613], ["O", 0.6425, 0.8284, 0.7114], ["Ga", 0.7665, 0.6671, 0.5557], ["O", 0.2266, 0.0423, 0.9543], ["O", 0.7853, 0.0469, 0.568], ["Zr", 0.5896, 0.6378, 0.9025], ["Zr", 0.0429, 0.975, 0.6792], ["O", 0.2743, 0.7805, 0.4902], ["O", 0.7621, 0.0428, 0.8611], ["O", 0.9248, 0.6271, 0.5722], ["O", 0.8723, 0.8735, 0.9835], ["O", 0.4472, 0.1874, 0.5558], ["O", 0.4442, 0.8082, 0.8005], ["O", 0.9865, 0.6669, 0.7873], ["O", 0.2703, 0.0343, 0.8621], ["Zr", 0.5278, 0.3023, 0.688], ["Ga", 0.6681, 0.9141, 0.836], ["O", 0.9808, 0.2138, 0.7913], ["O", 0.5288, 0.5526, 0.4853], ["Zr", 0.8696, 0.1898, 0.848], ["Ga", 0.8227, 0.2239, 0.6833], ["Ga", 0.4603, 0.4029, 0.8449], ["O", 0.3192, 0.4644, 0.8183], ["O", 0.7061, 0.0322, 0.9525], ["Ga", 0.9807, 0.4733, 0.554], ["O", 0.5206, 0.2104, 0.9516], ["Ga", 0.5522, 0.8206, 0.5986], ["Ga", 0.9514, 0.3618, 0.7623], ["O", 0.0263, 0.084, 0.8619], ["O", 0.7463, 0.5288, 0.6446], ["Zr", 0.1499, 0.1389, 0.9062], ["O", 0.516, 0.4789, 0.679], ["O", 0.3284, 0.8704, 0.6191], ["O", 0.2581, 0.5772, 0.9618], ["O", 0.4591, 0.7286, 0.5571], ["Zr", 0.8261, 0.6529, 0.8171], ["O", 0.7076, 0.5161, 0.8637], ["O", 0.139, 0.0843, 0.7326], ["O", 0.2307, 0.6978, 0.8124], ["O", 0.5069, 0.9756, 0.5017], ["Zr", 0.1411, 0.4197, 0.8358], ["Ga", 0.0222, 0.7055, 0.6162], ["Zr", 0.6269, 0.132, 0.9054], ["O", 0.0428, 0.23, 0.9495], ["Ga", 0.0591, 0.6768, 0.9028], ["Zr", 0.3866, 0.631, 0.7856], ["O", 0.1628, 0.5443, 0.8842], ["Ga", 0.6496, 0.1577, 0.7631], ["O", 0.1559, 0.8061, 0.8918], ["O", 0.3192, 0.1281, 0.7859], ["O", 0.4972, 0.2436, 0.8553], ["Zr", 0.836, 0.4475, 0.9014], ["Zr", 0.7884, 0.9172, 0.7341], ["O", 0.1143, 0.3698, 0.6663], ["O", 0.2433, 0.9952, 0.5505], ["Ga", 0.8356, 0.9276, 0.6078], ["O", 0.7884, 0.8259, 0.7959], ["O", 0.6836, 0.2664, 0.5594], ["O", 0.7239, 0.5389, 0.9496], ["O", 0.0015, 0.8735, 0.612], ["O", 0.2477, 0.2264, 0.5896], ["Ga", 0.7222, 0.3956, 0.6028], ["O", 0.5312, 0.9866, 0.5925], ["Zr", 0.3234, 0.1137, 0.7146]]}, "structure_after_r2scan": {"lattice_angstrom": [[10.88, 0.0, 0.0], [0.0, 10.88, 0.0], [0.0, 0.0, 30.442]], "sites_fractional": [["Si", 0.9862, 0.9757, 0.4405], ["Si", 0.2751, 0.2756, 0.4474], ["Si", 0.0203, 0.5206, 0.4487], ["Si", 0.2269, 0.7246, 0.4444], ["Si", 0.5325, 0.0217, 0.4518], ["Si", 0.7518, 0.2228, 0.4483], ["Si", 0.4802, 0.48, 0.444], ["Si", 0.7821, 0.7733, 0.4517], ["Si", 0.1237, 0.3741, 0.4044], ["Si", 0.3806, 0.1224, 0.4069], ["Si", 0.1262, 0.8664, 0.399], ["Si", 0.3726, 0.6205, 0.4007], ["Si", 0.6335, 0.3705, 0.4061], ["Si", 0.8744, 0.1166, 0.3987], ["Si", 0.6302, 0.8731, 0.4069], ["Si", 0.8762, 0.6258, 0.4048], ["Si", 0.0004, 0.2493, 0.3579], ["Si", 0.253, 0.0008, 0.3588], ["Si", 0.997, 0.7456, 0.3562], ["Si", 0.2464, 0.4975, 0.3567], ["Si", 0.5029, 0.2497, 0.3593], ["Si", 0.7453, 0.9948, 0.3565], ["Si", 0.5015, 0.7513, 0.3593], ["Si", 0.7505, 0.5003, 0.3593], ["Si", 0.125, 0.125, 0.3127], ["Si", 0.375, 0.375, 0.3127], ["Si", 0.125, 0.625, 0.3127], ["Si", 0.375, 0.875, 0.3127], ["Si", 0.625, 0.125, 0.3127], ["Si", 0.875, 0.375, 0.3127], ["Si", 0.625, 0.625, 0.3127], ["Si", 0.875, 0.875, 0.3127], ["Si", 0.0, 0.0, 0.268], ["Si", 0.25, 0.25, 0.268], ["Si", 0.0, 0.5, 0.268], ["Si", 0.25, 0.75, 0.268], ["Si", 0.5, 0.0, 0.268], ["Si", 0.75, 0.25, 0.268], ["Si", 0.5, 0.5, 0.268], ["Si", 0.75, 0.75, 0.268], ["Si", 0.125, 0.375, 0.2234], ["Si", 0.375, 0.125, 0.2234], ["Si", 0.125, 0.875, 0.2234], ["Si", 0.375, 0.625, 0.2234], ["Si", 0.625, 0.375, 0.2234], ["Si", 0.875, 0.125, 0.2234], ["Si", 0.625, 0.875, 0.2234], ["Si", 0.875, 0.625, 0.2234], ["Si", 0.0, 0.25, 0.1787], ["Si", 0.25, 0.0, 0.1787], ["Si", 0.0, 0.75, 0.1787], ["Si", 0.25, 0.5, 0.1787], ["Si", 0.5, 0.25, 0.1787], ["Si", 0.75, 0.0, 0.1787], ["Si", 0.5, 0.75, 0.1787], ["Si", 0.75, 0.5, 0.1787], ["Si", 0.125, 0.125, 0.134], ["Si", 0.375, 0.375, 0.134], ["Si", 0.125, 0.625, 0.134], ["Si", 0.375, 0.875, 0.134], ["Si", 0.625, 0.125, 0.134], ["Si", 0.875, 0.375, 0.134], ["Si", 0.625, 0.625, 0.134], ["Si", 0.875, 0.875, 0.134], ["Si", 0.0009, 0.0045, 0.0868], ["Si", 0.2446, 0.2532, 0.0879], ["Si", 0.9983, 0.5038, 0.0891], ["Si", 0.2459, 0.7522, 0.0893], ["Si", 0.4992, 0.0053, 0.0892], ["Si", 0.7497, 0.2499, 0.0871], ["Si", 0.5058, 0.4999, 0.0899], ["Si", 0.743, 0.7538, 0.0902], ["Si", 0.1247, 0.3874, 0.0417], ["Si", 0.3727, 0.1281, 0.0439], ["Si", 0.1227, 0.8745, 0.0414], ["Si", 0.3838, 0.6323, 0.0487], ["Si", 0.6246, 0.3756, 0.0413], ["Si", 0.8781, 0.1333, 0.0393], ["Si", 0.6268, 0.8843, 0.0442], ["Si", 0.8682, 0.6306, 0.0467], ["Si", 0.9816, 0.2876, 0.9951], ["Si", 0.2715, 0.9816, 0.9995], ["Si", 0.9689, 0.7684, 0.0005], ["Si", 0.2834, 0.4946, 0.0036], ["Si", 0.4732, 0.273, 0.9985], ["Si", 0.7709, 0.983, 0.9975], ["Si", 0.4797, 0.779, 0.0027], ["Si", 0.7667, 0.493, 0.9995], ["O", 0.3778, 0.9365, 0.7143], ["O", 0.0644, 0.0429, 0.4778], ["O", 0.8782, 0.3972, 0.9774], ["O", 0.5295, 0.016, 0.8654], ["Zr", 0.3451, 0.0806, 0.6063], ["Ga", 0.3188, 0.5874, 0.9075], ["Ga", 0.4132, 0.1192, 0.8377], ["Ga", 0.1306, 0.1148, 0.5237], ["O", 0.6356, 0.3498, 0.738], ["O", 0.1209, 0.439, 0.5795], ["O", 0.8876, 0.3684, 0.5863], ["Zr", 0.2846, 0.8509, 0.8525], ["Zr", 0.5997, 0.1092, 0.5437], ["O", 0.2778, 0.5878, 0.653], ["O", 0.8409, 0.9494, 0.6688], ["O", 0.128, 0.6206, 0.4612], ["Zr", 0.1408, 0.1073, 0.801], ["Ga", 0.8685, 0.5478, 0.685], ["O", 0.421, 0.1746, 0.6556], ["O", 0.1994, 0.2705, 0.8554], ["O", 0.0055, 0.6798, 0.96], ["O", 0.1043, 0.4409, 0.7663], ["O", 0.0052, 0.6297, 0.6662], ["O", 0.7672, 0.6325, 0.7238], ["O", 0.1602, 0.9247, 0.8007], ["Zr", 0.2141, 0.4718, 0.7058], ["O", 0.6724, 0.7708, 0.8643], ["O", 0.6881, 0.2884, 0.6496], ["O", 0.5037, 0.161, 0.7311], ["O", 0.6242, 0.0044, 0.7805], ["Ga", 0.5102, 0.8959, 0.7497], ["O", 0.3809, 0.376, 0.4651], ["O", 0.8389, 0.4859, 0.7914], ["O", 0.3699, 0.379, 0.9867], ["O", 0.5432, 0.5161, 0.803], ["O", 0.886, 0.3825, 0.7066], ["O", 0.5077, 0.7486, 0.6459], ["O", 0.2278, 0.2447, 0.4994], ["O", 0.9198, 0.6291, 0.8763], ["Zr", 0.2822, 0.8265, 0.553], ["O", 0.1692, 0.6979, 0.581], ["O", 0.7227, 0.2626, 0.8087], ["Ga", 0.8482, 0.2207, 0.55], ["O", 0.241, 0.6502, 0.7344], ["O", 0.9667, 0.3743, 0.8644], ["O", 0.3327, 0.3366, 0.7134], ["O", 0.4616, 0.685, 0.7257], ["Zr", 0.3315, 0.7695, 0.6772], ["O", 0.6364, 0.1329, 0.4683], ["O", 0.9545, 0.1629, 0.6554], ["O", 0.3759, 0.8787, 0.9855], ["O", 0.7629, 0.2794, 0.8991], ["O", 0.8382, 0.2441, 0.4903], ["Zr", 0.0824, 0.2635, 0.619], ["O", 0.7202, 0.8115, 0.5917], ["O", 0.7371, 0.7236, 0.499], ["O", 0.4032, 0.7159, 0.8799], ["Ga", 0.3303, 0.3182, 0.5435], ["O", 0.9636, 0.4735, 0.4948], ["O", 0.9735, 0.913, 0.7375], ["O", 0.3681, 0.4799, 0.5612], ["O", 0.4622, 0.495, 0.8981], ["O", 0.7775, 0.1264, 0.727], ["Zr", 0.6141, 0.6405, 0.6859], ["O", 0.0155, 0.1802, 0.5604], ["O", 0.6542, 0.5474, 0.5665], ["O", 0.5406, 0.719, 0.959], ["Zr", 0.11, 0.7838, 0.7598], ["Ga", 0.6821, 0.4253, 0.7888], ["Ga", 0.5021, 0.5783, 0.542], ["O", 0.1575, 0.8418, 0.6906], ["Ga", 0.2407, 0.5454, 0.5968], ["O", 0.1899, 0.0949, 0.6508], ["O", 0.8857, 0.8803, 0.4622], ["O", 0.6363, 0.8416, 0.7138], ["Ga", 0.7619, 0.6786, 0.5551], ["O", 0.2197, 0.047, 0.955], ["O", 0.7813, 0.0602, 0.5688], ["Zr", 0.5891, 0.6468, 0.9025], ["Zr", 0.0408, 0.9891, 0.6791], ["O", 0.2723, 0.7875, 0.4901], ["O", 0.7648, 0.0554, 0.8607], ["O", 0.9206, 0.639, 0.5715], ["O", 0.8729, 0.8771, 0.9836], ["O", 0.4436, 0.1977, 0.555], ["O", 0.4433, 0.8215, 0.7995], ["O", 0.9844, 0.6868, 0.7887], ["O", 0.2745, 0.0451, 0.8632], ["Zr", 0.5233, 0.3166, 0.6862], ["Ga", 0.6697, 0.9267, 0.8365], ["O", 0.9803, 0.2289, 0.7912], ["O", 0.5283, 0.5573, 0.4852], ["Zr", 0.8702, 0.2026, 0.8481], ["Ga", 0.8213, 0.2355, 0.6824], ["Ga", 0.4571, 0.415, 0.8446], ["O", 0.3171, 0.4751, 0.8171], ["O", 0.7081, 0.038, 0.953], ["Ga", 0.9771, 0.4854, 0.5531], ["O", 0.5202, 0.2174, 0.9518], ["Ga", 0.5484, 0.8342, 0.5974], ["Ga", 0.9468, 0.3766, 0.7623], ["O", 0.0262, 0.0945, 0.8619], ["O", 0.7462, 0.541, 0.6431], ["Zr", 0.1493, 0.1467, 0.9066], ["O", 0.5151, 0.49, 0.6717], ["O", 0.3245, 0.8831, 0.619], ["O", 0.2565, 0.5823, 0.9618], ["O", 0.4547, 0.7387, 0.5575], ["Zr", 0.8261, 0.668, 0.8193], ["O", 0.7103, 0.5275, 0.8647], ["O", 0.1391, 0.0981, 0.7334], ["O", 0.23, 0.7111, 0.8119], ["O", 0.5032, 0.9826, 0.5022], ["Zr", 0.1382, 0.4313, 0.8347], ["Ga", 0.0189, 0.7174, 0.6152], ["Zr", 0.6297, 0.1405, 0.9071], ["O", 0.0411, 0.2413, 0.9484], ["Ga", 0.0598, 0.6842, 0.9044], ["Zr", 0.3862, 0.644, 0.785], ["O", 0.1631, 0.5537, 0.8837], ["Ga", 0.6456, 0.1766, 0.7629], ["O", 0.1536, 0.8158, 0.8928], ["O", 0.3228, 0.1369, 0.7859], ["O", 0.496, 0.2562, 0.8548], ["Zr", 0.8368, 0.4574, 0.9033], ["Zr", 0.7845, 0.9319, 0.734], ["O", 0.1088, 0.3827, 0.667], ["O", 0.2385, 0.0076, 0.551], ["Ga", 0.8319, 0.9402, 0.6078], ["O", 0.7855, 0.8402, 0.7961], ["O", 0.6794, 0.2784, 0.56], ["O", 0.7216, 0.5462, 0.9508], ["O", 0.9973, 0.8856, 0.6123], ["O", 0.2463, 0.2422, 0.5894], ["Ga", 0.7186, 0.4084, 0.6023], ["O", 0.5268, 0.9998, 0.5922], ["Zr", 0.3221, 0.1271, 0.7144]]}, "definitions": "The barrier for holes is the channel's valence edge less the insulator's, and that for electrons is the insulator's conduction edge less the channel's. By our own rule, the glass's valence edge passes over one filled level for every 20 anions, which in oxides usually puts it 0.2 to 0.7 eV under the highest, and with nitrogen can put it further. Its conduction edge passes over up to as many empty levels that are spread over fewer than ten atoms.", "run_times": ["r²SCAN and HSE06 on the channel's crystal in our DFT code (8 atoms): 26 s on 16 vCPUs (Intel Xeon).", "melt, quench and vibrations of the glass with PET-MAD, 6 runs (110 atoms): 1,661 to 1,994 s each on 4 vCPUs (AMD EPYC).", "r²SCAN relaxation of the glass in our DFT code, 6 runs (110 atoms): 145 to 671 s each on 16 vCPUs (AMD EPYC, Intel Xeon).", "levels of the glass in our DFT code, once with HSE06 and twice with dielectric-dependent PBE0, 6 runs (110 atoms): 253 to 833 s each on 16 vCPUs (AMD EPYC, Intel Xeon).", "melt and quench of the insulator on the channel with PET-MAD, 10 runs (225 atoms): 524 to 4,263 s each on 16 vCPUs (AMD EPYC, Intel Xeon).", "r²SCAN relaxation of the stack in our DFT code, 10 runs (225 atoms): 113 to 406 s each on 16 vCPUs (AMD EPYC, Intel Xeon)."]}